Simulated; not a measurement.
{"formula": "Ti3GeC2", "space_group": "P6_3/mmc", "property": "the phonon spectrum, its stability, and the vibrational entropy and zero-point energy", "method": {"name": "harmonic phonons, starting from the crystal as relaxed in r²SCAN", "program": "dft", "settings": {"functional": "PBEsol"}, "run_in": "PBEsol", "as_run": ["The crystal was first relaxed again in that method, from 12.27 to 12.00 Å³ per atom."], "by_quantity": ["standard entropy: PBEsol, harmonic, at 298 K, on the crystal relaxed again in that", "heat capacity: PBEsol, harmonic, at constant volume, at 298 K, on the crystal relaxed again in that", "highest phonon at Γ without LO–TO splitting: PBEsol, harmonic, on the crystal relaxed again in that"], "in_general": "Force constants come from frozen waves, after relaxing the crystal again if the functional is another, and the LO–TO splitting from Born charges. Anharmonicity is left out, so a structure that heat keeps stable can have imaginary modes. Soft modes depend strongly on the cell, and therefore on the functional. Nine in ten simple crystals' entropies lie within 6% of measured ones (76 tests; CRC Handbook; Robie and Hemingway, 1995). The DFT code gives the forces and Born charges. Our own scripts find the force constants and frequencies at the calculated wavevectors. phonopy interpolates between them, and the scripts sum over its modes."}, "notes": ["Dispersion: every mode's frequency in cm⁻¹ along three lines from Γ, in the reciprocal axes of the conventional cell, up to the wave that doubles the primitive cell. A point with * is interpolated."], "values": {"has_no_imaginary_phonon_by_PBEsol": true, "lowest_optical_phonon_at_Γ_(negative_if_imaginary)_by_PBEsol_in_cm⁻¹": 86, "highest_phonon_at_Γ_without_the_LO_shift_by_PBEsol_in_cm⁻¹": 679, "lowest_phonon_among_the_waves_that_double_the_cell_(negative_if_imaginary)_by_PBEsol_in_cm⁻¹": 48, "most_imaginary_phonon_(negative_or_0_if_there_is_none)_by_PBEsol_in_cm⁻¹": 0, "top_of_the_phonon_spectrum_by_PBEsol_in_cm⁻¹": 696, "mean_phonon_frequency_by_PBEsol_in_cm⁻¹": 378, "ratio_of_the_lowest_phonon_gap's_upper_edge_to_its_lower_(1_if_there_is_no_gap)_by_PBEsol": 1.4, "zero-point_energy_by_PBEsol_in_meV_per_atom": 70.3, "vibrational_entropy_at_298_K_by_PBEsol_in_J/(K·mol_of_atoms)": 17.5, "harmonic_heat_capacity_at_298_K_by_PBEsol_in_J/(K·mol_of_atoms)": 18.6}, "structure": {"cell": {"a": 3.09, "c": 17.803}, "sites": [["Ti", "2a", 0, 0, 0], ["Ti", "4f", "1/3", "2/3", 0.1328], ["Ge", "2b", 0, 0, 0.25], ["C", "4f", "1/3", "2/3", 0.572]], "relaxed_in": "r²SCAN", "starting_structure": "a calculated one from the Materials Project"}, "notes_on_the_results": {"notes": ["Harmonic phonons with PBEsol, by frozen waves at 8 distinct wavevectors, interpolated by phonopy from a superlattice that is at least 12 Å across. The crystal was first relaxed again in that method, from 12.27 to 12.00 Å³ per atom. The electrons are smeared by 0.15 eV, which weakens any anomaly that comes from the Fermi surface.", "Structure in PBEsol: {\"group\": \"P6_3/mmc\", \"cell\": {\"a\": 3.064, \"c\": 17.706}, \"sites\": [[\"Ti\", \"2a\", 0, 0, 0], [\"Ti\", \"4f\", \"1/3\", \"2/3\", 0.1326], [\"Ge\", \"2b\", 0, 0, 0.25], [\"C\", \"4f\", \"1/3\", \"2/3\", 0.5716]]} Neighbours: Ti1 has 6 C at 2.18 Å and 12 Ti (6 at 2.94 and 6 at 3.06 Å) [TiC₆ octahedron]. Ti2 has 3 C at 2.07 Å, 3 Ge at 2.73 Å and 9 Ti (3 at 2.94 and 6 at 3.06 Å). Ge has 6 Ti at 2.73 Å and 6 Ge at 3.06 Å [anticuboctahedron]. C has 6 Ti (3 at 2.07 and 3 at 2.18 Å) [CTi₆ octahedron, angles 88 to 95°].", "Stability: no mode is imaginary at the wavevectors that were calculated, and the interpolation finds none between them, though it can miss a weak instability to a uniform strain.", "At Γ the optical modes are at 86 (×2), 91 (×2), 125 (×2), 132, 155, 189 (×2), 191 (×2), 240, 276, 282 (×2), 284 (×2), 306, 407, 414, 578, 581, 631 (×2), 632 (×2), 635 (×2), 635 (×2), 673 and 679 cm⁻¹. The whole spectrum's top is 696 cm⁻¹.", "On the zone's boundary, where a wave doubles the cell, the lowest mode at each point is 48 cm⁻¹ at A, 100 cm⁻¹ at L and 100 cm⁻¹ at M. The softest has 58% of its kinetic energy on Ti and 32% on Ge, and moves the atoms mostly perpendicular to c.", "Branches, with each element's share of their kinetic energy: 24 from 0 to 414 cm⁻¹ (72% Ti, 25% Ge); 12 from 578 to 696 cm⁻¹ (94% C). The gap between them is 164 cm⁻¹ wide, and the frequency of its upper edge is 1.40 times that of its lower edge.", "The mean frequency is 378 cm⁻¹. By element it is 302 for Ti, 149 for Ge and 606 for C. At 298 K the root-mean-square displacement along one axis, averaged over all directions, is 0.052 Å for Ti, 0.081 Å for Ge and 0.059 Å for C.", "The zero-point energy is 70.3 meV per atom, and the vibrational free energy, with it, is 47 meV per atom at 298 K, −32 at 600 K and −193 at 1000 K. At 298 K the entropy is 17.5 and the heat capacity at constant volume 18.6 J/(K·mol of atoms), which is 75% of 3R. These leave out anharmonicity, thermal expansion and the electrons' part.", "Along (ζ, 0, 0), ζ = 0: 0 (×3), 86 (×2), 91 (×2), 125 (×2), 132, 155, 189 (×2), 191 (×2), 240, 276, 282 (×2), 284 (×2), 306, 407, 414, 578, 581, 631 (×2), 632 (×2), 635 (×2), 635 (×2), 673, 679; ζ = 1/4: 93, 95, 108, 124, 156, 168, 183, 185, 203, 215, 227, 229, 232, 258, 281, 284, 286, 295, 296, 300, 339, 349, 391, 394, 583, 585, 618, 619, 623, 624, 635, 637, 641, 641, 664, 665; ζ = 1/2: 100 (×2), 135, 137, 201, 202, 258, 261, 262, 267, 272, 280, 289, 295, 298, 298, 300, 307, 343, 345, 360, 360, 400, 403, 584, 589, 595, 596, 612, 613, 626, 627, 653, 654, 694, 696.", "Along (ζ, ζ, 0), ζ = 0: as above; ζ = 1/3*: 115 (×2), 124 (×2), 203, 204, 285 (×2), 287 (×2), 289, 302, 305 (×2), 306 (×2), 318, 334, 351, 356, 361 (×2), 364 (×2), 585 (×2), 587 (×2), 637, 639, 653 (×2), 655 (×2), 670, 672; ζ = 1/2: 100 (×2), 135, 137, 201, 202, 258, 261, 262, 267, 272, 280, 289, 295, 298, 298, 300, 307, 343, 345, 360, 360, 400, 403, 584, 589, 595, 596, 612, 613, 626, 627, 653, 654, 694, 696.", "Along (0, 0, ζ), ζ = 0: as above; ζ = 1/4*: 24 (×2), 37, 69 (×2), 104 (×2), 108, 123 (×2), 177, 189 (×2), 191 (×2), 228, 283 (×2), 284 (×2), 284, 303, 408, 413, 579, 581, 631 (×2), 631 (×2), 635 (×2), 635 (×2), 674, 678; ζ = 1/2: 48 (×4), 73 (×2), 116 (×4), 190 (×4), 204 (×2), 283 (×4), 296 (×2), 411 (×2), 580 (×2), 631 (×4), 635 (×4), 675 (×2)."]}, "run_times": {"this_calculation": ["PBEsol single point, 3 runs (12 atoms): from 6 s (128 k-points) to 12 s (1,024 k-points) on 4 vCPUs (Intel Xeon), summing to 27 s.", "PBEsol single point, 47 runs: from 23 s (12 atoms, 1,024 k-points) to 8.9 min (48 atoms, 256 k-points) on 16 vCPUs, summing to 82 min.", "PBEsol relaxation (12 atoms, 432 k-points, 7 steps): 12 s on 4 vCPUs (Intel Xeon).", "phonopy, phonon spectrum and thermal properties from given force constants (12 atoms): 1 s on 4 vCPUs (AMD EPYC).", "phonopy, phonon dispersion from given force constants (12 atoms): 1 s on 4 vCPUs (AMD EPYC).", "Together these used 22 vCPU-hours."]}}